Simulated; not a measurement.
{"formula": "LiI", "space_group": "Fm-3m", "property": "a first look at the phonon spectrum and its stability", "method": {"name": "harmonic phonons in a learned potential, starting from the crystal as relaxed in r²SCAN+rVV10", "program": "the learned potential PET-OMAD", "settings": {"potential": "PET-OMAD"}, "run_in": "PET-OMAD", "by_quantity": ["standard entropy: PET-OMAD, harmonic, on a structure that the potential relaxed and DFT didn't, at 298 K", "heat capacity: PET-OMAD, harmonic, at constant volume, on a structure that the potential relaxed and DFT didn't, at 298 K", "highest phonon at Γ without LO–TO splitting: PET-OMAD, harmonic, on a structure that the potential relaxed and DFT didn't"], "in_general": "The potential, and not DFT, relaxes the crystal. Force constants come from moving each atom in a supercell. A potential has no electric fields or spins, so the LO–TO splitting is missing. In PET-MAD, 14 of 217 non-magnetic crystals known at room temperature have imaginary modes, and nine in ten of the stable ones' entropies lie within 8% of measured ones (CRC Handbook; Robie and Hemingway, 1995). The potential gives the forces, and no DFT is run. Our own scripts relax the crystal, and find the force constants and frequencies at the calculated wavevectors. phonopy interpolates, and the scripts sum over its modes."}, "notes": ["Dispersion: every mode's frequency in cm⁻¹ along three lines from Γ, in the reciprocal axes of the conventional cell, up to the wave that doubles the primitive cell. A point with * is interpolated."], "structure": {"cell": {"a": 5.964}, "sites": [["Li", "4a", 0, 0, 0], ["I", "4b", 0.5, 0.5, 0.5]], "relaxed_in": "r²SCAN+rVV10", "starting_structure": "a measured one from the Crystallography Open Database"}, "values": {"has_no_imaginary_phonon_by_a_learned_potential": true, "lowest_optical_phonon_at_Γ_(negative_if_imaginary)_by_a_learned_potential_in_cm⁻¹": 156, "highest_phonon_at_Γ_without_the_LO_shift_by_a_learned_potential_in_cm⁻¹": 156, "lowest_phonon_among_the_waves_that_double_the_cell_(negative_if_imaginary)_by_a_learned_potential_in_cm⁻¹": 49, "most_imaginary_phonon_(negative_or_0_if_there_is_none)_by_a_learned_potential_in_cm⁻¹": 0, "top_of_the_phonon_spectrum_by_a_learned_potential_in_cm⁻¹": 317, "mean_phonon_frequency_by_a_learned_potential_in_cm⁻¹": 130, "ratio_of_the_lowest_phonon_gap's_upper_edge_to_its_lower_(1_if_there_is_no_gap)_by_a_learned_potential": 1.77, "zero-point_energy_by_a_learned_potential_in_meV_per_atom": 24.2, "vibrational_entropy_at_298_K_by_a_learned_potential_in_J/(K·mol_of_atoms)": 42.0, "harmonic_heat_capacity_at_298_K_by_a_learned_potential_in_J/(K·mol_of_atoms)": 23.9}, "notes_on_the_results": {"notes": ["Harmonic phonons in the learned potential PET-OMAD, which learned PBEsol, from moving each atom in a supercell at least 20 Å across. The potential itself relaxed the crystal, to 25.61 Å³ per atom, and every value here is for that structure, which DFT didn't relax. The potential has no electric fields, so a polar insulator's LO–TO splitting is missing, and the top of its spectrum may be too low.", "Stability: no mode is imaginary at the wavevectors that were calculated, and the interpolation finds none between them, though it can miss a weak instability to a uniform strain.", "At Γ the optical modes are at 156 (×3) cm⁻¹. The whole spectrum's top is 317 cm⁻¹.", "On the zone's boundary, where a wave doubles the cell, the lowest mode at each point is 49 cm⁻¹ at L and 51 cm⁻¹ at X. The softest has 100% of its kinetic energy on I, and moves the atoms mostly across the wavevector. I moves furthest.", "Branches, with each element's share of their kinetic energy: 3 from 0 to 88 cm⁻¹ (98% I); 3 from 156 to 317 cm⁻¹ (98% Li). The gap between them is 68 cm⁻¹ wide, and the frequency of its upper edge is 1.77 times that of its lower edge.", "The mean frequency is 130 cm⁻¹. By element it is 197 for Li and 63 for I. At 298 K the root-mean-square displacement along one axis is 0.195 Å for Li and 0.139 Å for I.", "The zero-point energy is 24.2 meV per atom, and the vibrational free energy, with it, is −49 meV per atom at 298 K, −210 at 600 K and −483 at 1000 K. At 298 K the entropy is 42.0 and the heat capacity at constant volume 23.9 J/(K·mol of atoms), which is 96% of 3R. These leave out anharmonicity, thermal expansion and any part of the electrons or spins.", "Along (ζ, 0, 0), ζ = 0: 0 (×3), 156 (×3); ζ = 1/4*: 27 (×2), 40, 166 (×2), 239; ζ = 1/2: 41 (×2), 71, 165 (×2), 238; ζ = 3/4*: 49 (×2), 79, 165 (×2), 195; ζ = 1: 51 (×2), 77, 168 (×2), 179.", "Along (ζ, ζ, 0), ζ = 0: as above; ζ = 1/4: 33, 35, 54, 162, 166, 288; ζ = 1/2: 51, 59, 79, 173, 180, 268; ζ = 3/4: 55, 72 (×2), 174, 178, 211; ζ = 1: 51 (×2), 77, 168 (×2), 179.", "Along (ζ, ζ, ζ), ζ = 0: as above; ζ = 1/8*: 23 (×2), 36, 163 (×2), 240; ζ = 1/4*: 39 (×2), 64, 173 (×2), 302; ζ = 3/8*: 47 (×2), 82, 180 (×2), 310; ζ = 1/2: 49 (×2), 88, 184 (×2), 317."]}, "run_times": {"this_calculation": ["The learned potential PET-OMAD, relaxation, and finite-displacement phonons in a supercell (256 atoms, 12 displacements): 13 s on 4 vCPUs (AMD EPYC).", "phonopy, phonon spectrum and thermal properties from given force constants (2 atoms): 3 s on 4 vCPUs (AMD EPYC).", "phonopy, phonon dispersion from given force constants (2 atoms): 2 s on 4 vCPUs (AMD EPYC).", "Together these used 72 vCPU-seconds."]}}